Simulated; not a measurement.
{"title": "F₂ replacing H on (*Si)(*SiH)₂SiH, on Si(110), with one H on each top Si atom", "sort": "exchange of an end group", "process": "chemical etching, by neutral molecules or atoms in a vacuum, with no ions, light or solvent", "equation": "(*Si)(*SiH)₂SiH + F₂(g) → (*Si)(*SiH)₂SiF + HF(g)", "notation": "A star marks an atom that is bound to the rest of the solid, a dot a dangling bond, and (g) one molecule or atom in the gas.", "surface": "Si(110), with one H on each top Si atom.", "molecules": ["F₂, fluorine"], "series": [{"series": "A molecule breaks one of a surface atom's bonds (the proton's relay: none; the surface: Si(110), with one H on each top Si atom; the site: 1; the bond: to H; the atom's end groups: H; the atom's bonds to the solid: 3)", "what_changes": "the etchant", "here": "F₂"}, {"series": "A molecule breaks one of a surface atom's bonds (the etchant: F₂; the proton's relay: none; the atom's end groups: H; the atom's bonds to the solid: 3; the kind of bond: an end group's)", "what_changes": "the surface and its site", "here": "Si(110), with one H on each top Si atom; site 1; (*Si)(*SiH)₂SiH; bond to H"}], "method": {"slab": "The slab was cut from the bulk crystal, with 5 atomic layers and an H-capped back. The lowest layer and its H are held. For this record DFT relaxed all but the 24 held atoms of the slab's 84 (Si₆₀H₂₄), in a periodic cell of 11.53 by 10.87 Å at 90° (1.25 nm²) that is 27.5 Å high. The cell's sides and the held atoms' places were set beforehand, with our DFT code, another plane-wave PAW code.", "dft": "Plane-wave PAW DFT in VASP 6.6.1, with a cutoff of 500 eV, a 2×2 mesh of k-points shifted from Γ by 0.5 and 0.5 of a step, Gaussian smearing of 0.01 eV and a dipole correction. Each gas is one molecule in a box, at the same cutoff. The PAW datasets are VASP's F_GW_new, H_GW and Si, whose projectors are applied in real space on slabs. Structures were converged on r²SCAN+rVV10's own forces, to 0.03 eV/Å unless a doubt says otherwise, by our optimiser, in which a learned potential only chooses the next point. Each energy is then a single point from a fresh start, with its total moment held at a whole number. Where a closed shell on a slab had orbitals that polarise easily, or a narrow gap, a start with opposed moments was tried too, and a triplet if that won, if the gap was narrow or, in r²SCAN+rVV10, if one atom had filled and empty levels close together. A molecule with a small gap was tried at other total moments. Other methods began from r²SCAN+rVV10's moments, and on a slab kept an open shell's total. The lowest state is given, and that search can miss a lower one. The values in HSE06-D3(BJ), rev-vdW-DF2 and RPBE are such single points on r²SCAN+rVV10's structures, and not those methods' own minima or saddles. RPBE has no dispersion term, so can put a state that dispersion binds, as it does a large adsorbed molecule, far too high. Short launches in RPBE start each run, seed its spins, and print the charges of r²SCAN+rVV10's orbitals, which they then hold still. Their energies and forces, of which VASP can warn, aren't used. HSE06's exact exchange is on VASP's coarser grid (PRECFOCK = Fast), which by an estimate puts about 1% of such cases off by 0.02 to 0.05 eV, or over 10% of a small value.", "search": "Paths were searched with the potential PET-MAD (PET-MAD-S 1.6, learned from r²SCAN without spin), with D3(BJ) added. From 1 choice of reacting atoms it relaxed 80 poses with the bonds half made, tried to climb from 16 of them to saddles, and drove the bonds from 26 other starts, and found 1 path. The lowest paths, if any, were then tried in DFT. A lower path, or another reaction altogether, may exist. Any barrier between the gas and the path's start wasn't searched for in DFT. Beside those counts, a second search from 40 new starts, with another learned potential, offered DFT no further path. Paths that begin after some other reaction were refused. That was so for 10 of the first search's tries, so another reaction may come first. The lowest product was also sought by a second search, from new starts. The searches for paths gave DFT none of this step. In a further try DFT led the etchant to the bond along 2 open lines, which PET-MAD had helped to choose. On a line, one of the etchant's atoms was held near points 0.2 Å apart while the rest relaxed roughly, and was then let go. Saddles were sought freely from the humps of any line that ended as asked. Of 2 starts, 1 gave the step's new bonds with no other change, and 1 took the etchant to another atom or bond. The path that is given came from that try.", "clusters": "A value “on a cluster” is the slab's in HSE06-D3(BJ), plus the named method's less HSE06-D3(BJ)'s on H10F2Si4, which is cut from each structure around the reacting atoms, with H on its 7 cut bonds. A gas is its own cluster. Those runs are PySCF's, all-electron and scalar-relativistic (X2C), with density fitting and no counterpoise correction. The functionals are in x2c-TZVPPall with added diffuse functions, and the VV10 and rVV10 terms are evaluated on densities that were converged without them. CCSD(T) is on restricted Hartree–Fock orbitals in x2c-TZVPPall, with a frozen core, and without the empty natural orbitals that MP2 and HSE06 hardly fill. MP2 adds those orbitals and the step to x2c-QZVPPall with diffuse functions, without extrapolating. Whatever the cluster leaves out, such as most of a molecule's binding by dispersion, stays the hybrid's. As a test of the cut, the change from r²SCAN+rVV10 to HSE06-D3(BJ) in the reaction energy differs by 0.04 eV between cluster and slab, or 1% of that value. In six steps of deposition, ωB97M-V's values on a cluster lay a mean 0.07 eV (6%) from its values on the whole slab in our DFT code, mostly binding more, and 0.19 eV (25%) for one adsorption.", "zero_point_terms": "They are harmonic, from the vibrations of 9 atoms at and around the reacting bonds, with all the others held. DFT's are from central differences of 0.03 Å, which soften the turning of an X–H, so that a free H₂'s or HF's reads up to about 200i cm⁻¹. "}, "known_errors": ["Where 17 saddles from the same search were set against experiments, mostly for small molecules on silicon and metals, r²SCAN+rVV10's energy from the gas was off by 0.38 eV on average (70% of their mean size), and too low in 16. Against seven measured activation energies of eliminations from silanes, halodisilanes and germanes in the gas, r²SCAN+rVV10 with zero-point terms was off by 0.18 eV on average (8%), and missed our mark on the changes between like reactions (0.28 eV off, or about 100% of their mean size). On those molecules ωB97M-V (7%) and CCSD(T) (5%) met our marks. The highest step of one atom's removal didn't predict the measured activation energies of eight whole etches of Si and SiO₂, and missed our mark. Three of those, all by halogens or their atoms, had a stage for which no path to a stable product was found, and the other five were off by 0.8 eV on average (about 80%). These checks, and any counts of repeated searches, are from calculations in our DFT code, another code. The quickest 26 of 28 steps that were searched afresh in both codes had the same sort of outcome, though in one a search found only a part of the path. Their r²SCAN+rVV10 barriers and other energies differed by a mean 0.018 eV (under 2%), and by at most 0.05 eV but for two reaction energies (0.13 and 0.28 eV), whose searches probably found different products. The other 2 weren't compared.", "In a random 44 steps with a whole barrier, a harder search from another seed moved that by a mean 0.04 eV (3%), and lowered no highest saddle by over 0.05 eV, but in two it found only a barrier 0.3 or 0.5 eV (5 or 48%) higher. Of eight with a partial or stray path, it lowered one by 1.05 eV (75% of those barriers' mean). Of 11 with no barrier, it gave a saddle in one. ", "Energies are electronic ones, extrapolated to no smearing, with no zero-point, thermal or entropy terms and no spin–orbit coupling. They hold for this slab and coverage, and the slab's size wasn't varied for this case."], "doubts": ["In this step both of the molecule's halves form new bonds. A step in which one atom is taken and the rest escapes as a radical wasn't searched, and may be easier."], "reacting_bonds": {"mechanism_searched": "The reacting Si atom gains F, and the H atom from which it parts gains F.", "site_and_mechanism": "directly", "bonds_to_form": ["Si49–F85", "H73–F86"], "bonds_to_break": ["F85–F86", "Si49–H73"]}, "outcome": "No barrier was found along this path. DFT followed it to the reacted state. It starts 0.07 eV below the reactants apart, with the gas's nearest atom 2.6 Å from one of the surface's. The etchant was led in along one line, and was let go 1.4 Å from the atom at which it was aimed. From any point to a later one the energy rose by no more than 0.01 eV. The step's largest rise is from the path's end to the products apart. A free etchant may well be drawn to another atom first. Only one of the molecule's atoms was led. The molecule's second half reaches its atom only as the structure relaxes, on a stretch where no other spin state was tried. It may well land elsewhere, or escape.", "values": [{"quantity": "barrier from the path's start to its end", "definition": "No saddle was found, in r²SCAN+rVV10. The other methods didn't test that.", "eV": {"r²SCAN+rVV10": 0.0}}, {"quantity": "largest rise", "definition": "Each method's own largest rise from one state to a later one, between the reactants and the products, among the states that it calculated. In r²SCAN+rVV10 it's from the path's end to the products apart.", "eV": {"r²SCAN+rVV10": 0.13, "CCSD(T) on a cluster": 0.09, "HSE06-D3(BJ)": 0.1, "rev-vdW-DF2": 0.11, "RPBE": 0.0, "ωB97M-V on a cluster": 0.1}, "agreement": "The slab's 3 methods with dispersion span 0.03 eV, or 23% of r²SCAN+rVV10's value.", "zero_point_term_to_add_eV": {"r²SCAN+rVV10": -0.03}}, {"quantity": "reaction energy", "definition": "The energy of the products apart less that of the reactants apart. It's negative where the step releases energy. The surface after was relaxed from this path's end, and may not be in its lowest form.", "eV": {"r²SCAN+rVV10": -6.65, "CCSD(T) on a cluster": -6.74, "HSE06-D3(BJ)": -6.65, "rev-vdW-DF2": -6.4, "RPBE": -6.25, "ωB97M-V on a cluster": -6.73}, "agreement": "The slab's 3 methods with dispersion agree on the sign, and span 0.25 eV, or 4% of r²SCAN+rVV10's value. RPBE, without dispersion, has the same sign as r²SCAN+rVV10.", "zero_point_term_to_add_eV": {"r²SCAN+rVV10": 0.04}}, {"quantity": "reaction energy before anything leaves", "definition": "The energy of the path's end less that of the reactants apart.", "eV": {"r²SCAN+rVV10": -6.78, "CCSD(T) on a cluster": -6.83, "HSE06-D3(BJ)": -6.75, "rev-vdW-DF2": -6.51, "RPBE": -6.22, "ωB97M-V on a cluster": -6.83}, "agreement": "The slab's 3 methods with dispersion agree on the sign, and span 0.27 eV, or 4% of r²SCAN+rVV10's value. RPBE, without dispersion, has the same sign as r²SCAN+rVV10.", "zero_point_term_to_add_eV": {"r²SCAN+rVV10": 0.07}}, {"quantity": "desorption energy of what leaves", "definition": "The energy of the products apart less that of the path's end. It includes the surface's relaxation afterwards, and no barrier to it was searched for.", "eV": {"r²SCAN+rVV10": 0.13, "CCSD(T) on a cluster": 0.09, "HSE06-D3(BJ)": 0.1, "rev-vdW-DF2": 0.11, "RPBE": -0.02, "ωB97M-V on a cluster": 0.1}, "agreement": "The slab's 3 methods with dispersion agree on the sign, and span 0.03 eV, or 23% of r²SCAN+rVV10's value.", "zero_point_term_to_add_eV": {"r²SCAN+rVV10": -0.03}}], "notes": ["A separate search over sites and conformers found no product of this equation alone that lies more than 0.05 eV below this path's."], "states": {"about": "All of these are r²SCAN+rVV10's, unless a key names another method. An atom's number is its place in the cell, and a bonded neighbour is any atom within about 1.3 times the sum of the covalent radii, which at a saddle can be a mere contact. Energies count from the surface before the step, with any arriving gas far away. Stiff vibrations are the harmonic ones above 1300 cm⁻¹, of the atoms around the reacting bonds alone. A slab's gap and edges are those of the whole thin slab at its k-points, surface states and underside included, so they aren't the material's own. Those points omit Γ, so they can overstate even the slab's gap, and serve only to compare states. Where a molecule has no bound empty level, its LUMO is a state of its box. The dipole is the whole cell's, and is positive where its positive end is on top. Bader's charges are left out where their basins were doubtful, and on a slab with covalent bonds between like atoms, where their signs can mislead. Hirshfeld's are on another scale, and are usually several times smaller. ", "in_order": [{"state": "the surface before the step", "is": "a minimum", "lengths_Å": {"Si49–H73": 1.49}, "stiff_vibrations_per_cm": [2145, 2146, 2150], "bonded_neighbours_Å": {"Si49": "H73 1.49, Si56 2.34, Si58 2.34, Si46 2.35", "H73": "Si49 1.49"}, "hirshfeld_charges_e": {"Si49": 0.07, "H73": -0.07}, "gap_eV": {"r²SCAN+rVV10": 2.07, "HSE06-D3(BJ)": 2.51}, "band_edges_from_the_vacuum_eV": {"r²SCAN+rVV10": {"highest_filled": -5.31, "lowest_empty": -3.23}, "HSE06-D3(BJ)": {"highest_filled": -5.54, "lowest_empty": -3.03}}, "dipole_e_Å": 0.0}, {"state": "the arriving gas", "is": "a molecule of F₂", "lengths_Å": {"F85–F86": 1.4}, "bonded_neighbours_Å": {"F85": "F86 1.40", "F86": "F85 1.40"}, "hirshfeld_charges_e": {"F85": 0.0, "F86": 0.0}, "homo_lumo_gap_eV": {"r²SCAN+rVV10": 4.66, "HSE06-D3(BJ)": 7.13}}, {"state": "the path's start", "is": "no minimum, but the outer end of the line along which the etchant was led", "energy_eV": -0.07, "lengths_Å": {"Si49–F85": 5.37, "H73–F86": 2.62, "F85–F86": 1.42, "Si49–H73": 1.5}}, {"state": "the path's end", "is": "a minimum", "energy_eV": -6.78, "lengths_Å": {"Si49–F85": 1.62, "H73–F86": 0.93, "F85–F86": 3.28, "Si49–H73": 3.88}, "stiff_vibrations_per_cm": [2151, 2172, 3867], "bonded_neighbours_Å": {"Si49": "F85 1.62, Si58 2.35, Si56 2.35, Si46 2.35", "H73": "F86 0.93", "F85": "Si49 1.62", "F86": "H73 0.93"}, "hirshfeld_charges_e": {"Si49": 0.18, "H73": 0.16, "F85": -0.19, "F86": -0.2}, "gap_eV": {"r²SCAN+rVV10": 2.08, "HSE06-D3(BJ)": 2.51}, "dipole_e_Å": -0.35}, {"state": "the surface after the step", "is": "a minimum", "lengths_Å": {"Si49–F85": 1.62}, "stiff_vibrations_per_cm": [2147, 2150], "bonded_neighbours_Å": {"Si49": "F85 1.62, Si58 2.34, Si56 2.34, Si46 2.35", "F85": "Si49 1.62"}, "hirshfeld_charges_e": {"Si49": 0.18, "F85": -0.19}, "gap_eV": {"r²SCAN+rVV10": 2.08, "HSE06-D3(BJ)": 2.51}, "band_edges_from_the_vacuum_eV": {"r²SCAN+rVV10": {"highest_filled": -5.45, "lowest_empty": -3.37}, "HSE06-D3(BJ)": {"highest_filled": -5.69, "lowest_empty": -3.18}}, "dipole_e_Å": -0.1}, {"state": "the leaving gas", "is": "a molecule of HF", "lengths_Å": {"H73–F86": 0.92}, "stiff_vibrations_per_cm": [4044], "bonded_neighbours_Å": {"H73": "F86 0.92", "F86": "H73 0.92"}, "hirshfeld_charges_e": {"H73": 0.22, "F86": -0.22}, "homo_lumo_gap_eV": {"r²SCAN+rVV10": 9.72, "HSE06-D3(BJ)": 10.73}}]}, "structures": {"about": "Positions in Å of the reacting groups and the atoms that hold them, with the vacuum along +z. The minima and saddles are r²SCAN+rVV10's. The slab is periodic in its plane, so two bonded atoms may be printed a cell apart.", "the path's start": "Si46 5.77 2.72 12.95; Si49 5.77 4.08 14.86; Si56 3.84 5.42 14.87; Si58 7.69 5.43 14.87; H73 5.77 3.19 16.05; F85 6.66 2.61 19.94; F86 6.44 2.84 18.56", "the path's end": "Si46 5.76 2.72 12.95; Si49 5.76 4.10 14.85; Si56 3.85 5.45 14.88; Si58 7.69 5.43 14.88; H73 2.89 3.77 17.43; F85 5.75 3.11 16.13; F86 3.36 4.29 18.04"}, "run_times": ["search for the step's paths with the learned potential PET-MAD and D3(BJ), 2 runs (86 atoms): 1,263 to 3,976 s each on 16 vCPUs (AMD EPYC).", "starts for a second search with the learned potential PET-MAD and D3(BJ), 2 runs (86 atoms): 223 to 339 s each on 8 vCPUs (AMD EPYC).", "searches for saddles and their ends with a learned potential, and not DFT, 2 runs (86 atoms): 120 to 256 s each on one shared H100.", "search for the lowest product with the learned potential PET-MAD and D3(BJ) (86 atoms): 181 s on 16 vCPUs (AMD EPYC).", "first guesses at the step's saddles with the learned potential PET-MAD and D3(BJ) (86 atoms): 319 s on 16 vCPUs (AMD EPYC).", "relaxations with a learned potential, and not DFT (84 atoms): 16 s on one shared H100.", "checks of the proposed structures with the learned potential PET-MAD and D3(BJ) (86 atoms): 27 s on 8 vCPUs (AMD EPYC).", "search for open lines to the bond with the learned potential PET-MAD and D3(BJ) (86 atoms): 914 s on 16 vCPUs (AMD EPYC).", "single points of a molecule or a capped cluster in HSE06-D3(BJ), ωB97M-V, r²SCAN+rVV10, in a triple-zeta basis, in PySCF, 5 runs (2 to 16 atoms): 8 to 131 s each on 8 vCPUs (AMD EPYC, Intel Xeon).", "CCSD(T) of a molecule or a capped cluster in a triple-zeta basis, with MP2 in a quadruple-zeta one, in PySCF, 5 runs (2 to 16 atoms): 6 to 294 s each on 8 vCPUs (AMD EPYC, Intel Xeon)."]}